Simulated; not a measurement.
{"formula": "NaInGeSe4", "space_group": "I-4", "property": "spin–orbit splittings at the band edges", "method": {"name": "r²SCAN with spin–orbit coupling", "program": "dft", "known_error": "In our tests on 11 semiconductors with no atom heavier than tellurium, r²SCAN's split-off energies were typically 5% under the measured ones (in Carrier and Wei, arXiv:cond-mat/0403409), while its gaps are usually too narrow, and its spin splittings have had only one test against measurement (Sakano et al., arXiv:1205.3005)."}, "notes": ["The bands, and so the gap, were made self-consistent with spin–orbit coupling, with no atom moved.", "Coordinates of k are in the reciprocal axes of the conventional cell.", "The remaining notes are on the crystal's structure and ground state.", "The gap in r²SCAN+rVV10 is typically 20 to 30% too narrow, by our tests."], "values": {"r²SCAN_gap_without_the_coupling_eV": 2.24, "r²SCAN_gap_with_the_coupling_eV": 2.16, "valence_top_at": "near k = (0.06, 0.02, 0)", "conduction_bottom_at": "Γ", "valence_split_off_energy_eV": 0.37, "valence_spin_splitting_meV": 49, "valence_spin_splitting_coefficient_α_eV_Å": 0.36, "conduction_spin_splitting_meV": 0, "conduction_spin_splitting_coefficient_α_eV_Å": "under 0.05"}, "structure": {"cell": {"a": 6.49, "c": 9.147}, "sites": [["Na", "2a", 0, 0, 0], ["In", "2c", 0, 0.5, 0.25], ["Ge", "2b", 0, 0, 0.5], ["Se", "8g", 0.2025, 0.2245, 0.6429]], "relaxed_in": "r²SCAN+rVV10", "starting_structure": "a calculated one, made by putting other elements into a structure from the Materials Project or the Crystallography Open Database and relaxing it with the learned potential PET-OMat"}, "ground_state": {"method": "r²SCAN+rVV10", "program": "dft", "energy_above_hull_meV_per_atom": 14, "magnetic_order": "none"}, "notes_on_the_results": {"notes": ["Without the coupling, the valence edge at Γ has three levels within 210 meV. With it, the second pair of levels there lies 152 meV lower than the first, and the third 480 meV lower. That fits one threefold level which the crystal field has split, with a split-off energy of 373 meV, though the levels' orbitals weren't examined.", "Without the coupling, the conduction edge isn't a threefold level that lies clear of the other bands, so it gets no split-off energy.", "Spins at the valence edge: the band's two branches lie 49 meV apart. The edge lies 0.064 Å⁻¹ from Γ, where time reversal makes them meet, and 13 meV higher than the band there. Near Γ they part by 2αk, with a linear coefficient α of 0.36 eV Å across [0 0 1] and next to nothing along it. The spins turn the opposite way to k as k goes round the point, in Dresselhaus's pattern. Their component along any one axis makes up at most 50% of their squared length, with each direction of k weighted by its splitting squared. Rashba's pattern makes up 0% of the spins' squared length, with the same weights.", "Spins at the conduction edge: the band's two branches lie within 1 meV of each other. Near Γ they have no splitting that is linear in k, or one with a coefficient under 0.05 eV Å. The fit gives about 0.049, which is too small to be resolved here."]}, "run_times": {"this_property": ["r²SCAN single point, 2 runs (7 atoms): 12 s (192 k-points) and 13 s (4×4×4 k-mesh) on 4 vCPUs (Intel Xeon).", "r²SCAN single point with band energies, 2 runs (7 atoms, 4×4×4 k-mesh): 12 s (bands at 75 k-points) and 12 s (bands at 3 k-points) on 4 vCPUs.", "r²SCAN+SOC single point with band energies (7 atoms, 4×4×4 k-mesh, with a search for the band edges over many further k-points): 21 s on 16 vCPUs (Intel Xeon).", "Together these used 8.9 vCPU-minutes."]}}